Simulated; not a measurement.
{"formula": "Ca2Co2O5", "space_group": "Pbcm", "property": "relaxed structure and formation energy", "method": {"name": "r²SCAN+U (U = 2.3 eV on Co)", "program": "dft", "known_error": "On oxides and halides with a U in our tests, it missed measured formation enthalpies by 0.03 eV per atom and volumes by 1% on average. Its competing phases and elements may have used any of our builds. Put on one zero, their energies agreed within 0.13 meV per atom in nine of ten, but about one magnetic run in fifty ended in another state."}, "notes": ["A learned potential took the relaxation's first steps, and DFT finished it. No distortion of lower symmetry was looked for, except any that an order of spins or orbitals brings, so the crystal may be unstable against one.", "The hull is built from a list of measured and predicted phases of these elements, in the same method. Most of those were relaxed by a learned potential and then loosely by DFT, which in a few left the potential's cell as it was.", "The energies of the metals with a U, and of O₂, F₂ and Cl₂, each have a shift that is fitted to measured formation enthalpies.", "The states at the Fermi level are averaged over about 0.1 eV.", "A label such as Ca1 counts that element's sites, in the structure's order.", "The formation energy is relative to fcc Ca, Co's fitted energy and O₂'s fitted energy.", "r²SCAN+U can choose the wrong magnetic order, or give one to a crystal that really has none."], "caution": "Some of these results are doubtful; see the notes after them.", "structure": {"cell": {"a": 5.236, "b": 10.939, "c": 14.938}, "sites": [["Ca", "8e", 0.0074, 0.2394, 0.108], ["Ca", "8e", 0.4901, 0.0103, 0.1081], ["Co", "4a", 0, 0, 0], ["Co", "4c", 0.5002, 0.25, 0], ["Co", "4d", 0.0447, 0.4704, 0.25], ["Co", "4d", 0.454, 0.7798, 0.25], ["O", "4d", 0.0848, 0.8053, 0.25], ["O", "4d", 0.4135, 0.4445, 0.25], ["O", "8e", 0.0203, 0.0303, 0.1398], ["O", "8e", 0.2475, 0.626, 0.5109], ["O", "8e", 0.2523, 0.1239, 0.5155], ["O", "8e", 0.4873, 0.2195, 0.1396]], "relaxed_in": "r²SCAN+U (U = 2.3 eV on Co)", "before_relaxation": {"source": "a measured one from the Crystallography Open Database", "space_group": "Pbcm", "cell": {"a": 5.29, "b": 10.955, "c": 14.924}, "sites": [["Ca", "8e", 0.0125, 0.2403, 0.1086], ["Ca", "8e", 0.4908, 0.0096, 0.1085], ["Co", "4a", 0, 0, 0], ["Co", "4c", 0.5047, 0.25, 0], ["Co", "4d", 0.0458, 0.4702, 0.25], ["Co", "4d", 0.4509, 0.78, 0.25], ["O", "4d", 0.0896, 0.8073, 0.25], ["O", "4d", 0.4072, 0.4424, 0.25], ["O", "8e", 0.019, 0.0296, 0.1398], ["O", "8e", 0.244, 0.6258, 0.5099], ["O", "8e", 0.2566, 0.1241, 0.514], ["O", "8e", 0.4912, 0.2204, 0.1396]]}}, "values": {"formation_energy_eV_per_atom": -2.123, "energy_above_hull_meV_per_atom": 70, "band_gap_eV": 0.0, "states_at_fermi_level_per_eV_per_atom": 0.09, "unenhanced_sommerfeld_coefficient_mJ_per_K2_per_mol_of_atoms": 0.21, "density_g_per_cm3": 4.32, "volume_Å3_per_atom": 11.88, "magnetic_order": "ferrimagnetic", "kind_of_order_is_decided_in_this_method": true, "net_moment_μB_per_formula_unit": 2.0, "dimensions_of_bonding": 3, "is_polar": false, "nearest_neighbours_Å": {"Co–O": 1.8, "Ca–O": 2.29}, "neighbours": {"Ca1 and Ca2": "8 O at 2.29 to 2.82 Å [1 more O at 3.22 Å]", "Co1 and Co2": "6 O at 1.90 to 2.12 Å [CoO₆ octahedron, uneven bonds, angles 87 to 94°]", "Co3 and Co4": "4 O at 1.80 to 1.95 Å [CoO₄ tetrahedron, angles 102 to 132°]", "O1 and O2": "2 Co at 1.93 to 1.95 Å (119° apart) and 2 Ca at 2.29 to 2.30 Å", "O3": "2 Co at 1.80 and 2.12 Å (146° apart) and 3 Ca (1 at 2.34, 1 at 2.51 and 1 at 2.82 Å)", "O4 and O5": "2 Co at 1.90 to 1.91 Å (166 to 170° apart) and 4 Ca at 2.41 to 2.58 Å", "O6": "2 Co at 1.80 and 2.11 Å (147° apart) and 3 Ca (1 at 2.34, 1 at 2.57 and 1 at 2.77 Å)"}, "shortest_distances_of_other_pairs_Å": {"Ca–Co": 3.03, "Ca–Ca": 3.23, "Co–Co": 3.34}, "lowest_mixture_of_other_formulas": [{"formula": "CaCo2O4", "space_group": "Pmmn", "share_of_atoms": 0.778, "formation_energy_eV_per_atom": -1.879, "structure_is_from": "the Materials Project"}, {"formula": "CaO", "space_group": "Fm-3m", "share_of_atoms": 0.222, "formation_energy_eV_per_atom": -3.293, "structure_is_from": "the Materials Project"}], "energy_above_that_mixture_meV_per_atom": 70}, "measured": ["Measured at 300 K: a = 5.290 Å, b = 10.955 Å and c = 14.924 Å (Zhang et al., Chemistry of Materials, 2014; COD 4002084). The relaxed volume is 1.1% smaller. In the measured cell, the relaxed fractional coordinates put every atom within 0.04 Å of its measured place.", "The measured magnetic order is antiferromagnetic, with a weak ferromagnetic component below 140 K, down to 1.8 K, by magnetic susceptibility, on a single crystal (Zhang et al., arXiv:1411.5615, 2014).", "A real order can be non-collinear, or repeat over a longer distance than any of the few arrangements that are calculated.", "Measured: volume 11.94 Å³/atom (100 K, diffraction).", "Measured: volume 12.01 Å³/atom (300 K, diffraction)."], "notes_on_the_results": {"notes": ["Through its 8 O, each Ca shares faces with 3 Ca and 3 Co, edges with 2 Co, and corners with 9 Ca and 3 Co. Through their 6 O, Co1 and Co2 each share faces with 6 Ca, edges with 2 Ca, and corners with 6 Co (Co–O–Co 146 to 170°). Through their 4 O, Co3 and Co4 each share edges with 2 Ca, and corners with 6 Ca and 4 Co (Co–O–Co 119 to 147°).", "Another structure of this formula, one from the Materials Project in space group Ima2, is level with the crystal, and has nearly the same volume.", "The relaxed crystal is itself among the listed phases, one from the Materials Project, and the Materials Project or the COD lists a sample in its space group.", "Occupations of the d shells' natural orbitals, out of 1 for each spin, with U = 2.3 eV on Co: Co1, majority 1.00 × 3, 0.92, 0.69 and minority 0.99 × 2, 0.26, 0.18, 0.13; Co2, majority 1.00 × 3, 0.92, 0.69 and minority 0.99 × 2, 0.26, 0.18, 0.13; Co3, majority 1.00 × 2, 0.99 × 3 and minority 0.97, 0.36, 0.30, 0.20 × 2; Co4, majority 1.00 × 2, 0.99 × 3 and minority 0.97, 0.36, 0.30, 0.21, 0.20.", "The electrons with a U may settle in several states, and this is the lowest that a search found in this cell.", "The crystal comes out as a metal with its U, which suits insulators: a U favours moments, and an order of charges or orbitals that would open a gap can be missed."]}, "run_times": {"relaxation_and_ground_state": ["The learned potential PET-OMat, first guess at the structure, which DFT may not use (72 atoms): 21 s on 4 vCPUs (AMD EPYC).", "r²SCAN+U single point, 40 runs (spin-polarised): from 33 s (72 atoms, 30 k-points, light settings) to 10 min (72 atoms, 120 k-points) on 16 vCPUs, summing to 82 min.", "r²SCAN+U single point, 31 runs (72 atoms): from 40 s (6 k-points, spin-polarised, light settings) to 20 min (30 k-points, spin-polarised, light settings) on 4 vCPUs, summing to 2.7 h.", "r²SCAN+U single point, 9 runs (spin-polarised): from 5 s (72 atoms, 30 k-points, light settings) to 10 s (144 atoms, 18 k-points, light settings) on one H100 GPU, summing to 68 s.", "r²SCAN+U search for the lowest filling of the orbitals (72 atoms, 4 k-points, spin-polarised, light settings): 3.9 min on one H100 GPU.", "r²SCAN+U search for the lowest filling of the orbitals (72 atoms, 4 k-points, spin-polarised, light settings): 3.7 min on 4 vCPUs (Intel Xeon 6975P-C).", "r²SCAN+U relaxation, 4 runs (72 atoms, 48 k-points, spin-polarised): from 1.9 min (6 steps) to 13 min (13 steps) on 16 vCPUs, summing to 26 min.", "r²SCAN+U single point with band energies (72 atoms, 120 k-points, bands at 84 k-points, spin-polarised): 4.9 min on 16 vCPUs (AMD EPYC).", "r²SCAN+U single point with band energies (72 atoms, 120 k-points, bands at 17 k-points, spin-polarised): 8 s on one H100 GPU.", "Together these used 41 vCPU-hours and 5.2 min of an H100."]}}